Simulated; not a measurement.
{"formula": "C22H20F4I2N4O2", "space_group": "P-1", "property": "Bader charges", "method": {"name": "r²SCAN+rVV10, with Bader's analysis of the density", "program": "our DFT code", "known_error": "In our tests on over 100 crystals, our DFT code's and VASP's mean charges of an element differed by 0.01 e in the median, and by about 0.3 e at most, in perchlorates, where our DFT code's match a calculation with all the electrons."}, "notes": ["Sites are numbered by element in the order of the structure's list, and are given only where an element's atoms differ by 0.05 e or more.", "A Bader charge is not an oxidation state: in a salt it's usually smaller, and in an alloy it also counts how the atoms share the space.", "Our own script averages the atoms' charges, and gives any maximum of the density on a bond between two like atoms of a non-metal or metalloid to those atoms.", "The values leave out spin–orbit coupling.", "The remaining notes are on the crystal's structure and ground state.", "In a crystal of molecules, the gap in r²SCAN+rVV10 was typically 35 to 45% narrower than by G₀W₀ in our tests."], "values": {"mean_charges_e": {"C": 0.35, "H": 0.11, "O": -1.27, "N": -1.31, "I": 0.29, "F": -0.69}, "charges_of_unlike_sites_e": {"C1": 0.59, "C2": -0.03, "C3": -0.03, "C4": 0.55, "C5": -0.02, "C6": 0.55, "C7": -0.16, "C8": 0.58, "C9": -0.05, "C10": 0.37, "C11": 1.53, "H1": 0.08, "H2": 0.49, "H3": 0.06, "H4": 0.07, "H5": 0.08, "H6": 0.06, "H7": 0.07, "H8": 0.03, "H9": 0.05, "H10": 0.07}, "mean_basin_volumes_Å3": {"C": 9.4, "H": 5.9, "O": 17.9, "N": 13.9, "I": 40.6, "F": 14.9}}, "structure": {"cell": {"a": 4.834, "b": 9.37, "c": 12.898, "alpha": 104.84, "beta": 98.61, "gamma": 90.89}, "sites": [["C", "2i", 0.0045, 0.0158, 0.1086], ["C", "2i", 0.022, 0.3391, 0.6548], ["C", "2i", 0.0798, 0.5662, 0.7935], ["C", "2i", 0.096, 0.496, 0.1523], ["C", "2i", 0.1392, 0.4831, 0.694], ["C", "2i", 0.1535, 0.7135, 0.2858], ["C", "2i", 0.1867, 0.0883, 0.9638], ["C", "2i", 0.188, 0.1013, 0.0733], ["C", "2i", 0.2695, 0.9319, 0.5901], ["C", "2i", 0.3208, 0.5464, 0.6301], ["C", "2i", 0.3968, 0.7884, 0.5968], ["H", "2i", 0.0683, 0.2694, 0.579], ["H", "2i", 0.023, 0.7115, 0.622], ["H", "2i", 0.0441, 0.9271, 0.5896], ["H", "2i", 0.1463, 0.434, 0.0746], ["H", "2i", 0.1687, 0.6781, 0.8285], ["H", "2i", 0.2487, 0.8252, 0.3144], ["H", "2i", 0.3184, 0.469, 0.5503], ["H", "2i", 0.3157, 0.9607, 0.5176], ["H", "2i", 0.3659, 1.0186, 0.6611], ["H", "2i", 0.4615, 0.4379, 0.3287], ["O", "2i", 0.3585, 0.2357, 0.4173], ["N", "2i", 0.2144, 0.6327, 0.1916], ["N", "2i", 0.2282, 0.6898, 0.6201], ["I", "2i", 0.4502, 0.223, 0.9066], ["F", "2i", 0.025, 0.032, 0.2157], ["F", "2i", 0.3754, 0.1941, 0.1487]], "relaxed_in": "r²SCAN+rVV10", "starting_structure": "a measured one from the Crystallography Open Database"}, "ground_state": {"method": "r²SCAN+rVV10", "program": "our DFT code", "energy_above_hull_meV_per_atom": 310, "magnetic_order": "none"}, "notes_on_the_results": {"notes": ["The remaining notes are on the crystal's structure and ground state.", "Its volume ends 5% smaller than in the measured structure from which it began. The calculation leaves out thermal and zero-point expansion."]}, "run_times": {"this_property": ["Our DFT code, r²SCAN+rVV10 single point with Bader charges (54 atoms, 84 k-points): 37 s on 16 vCPUs (Intel Xeon)."]}}